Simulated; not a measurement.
{"molecule": "BBr3(SMe2)", "what": "The cross section and rate for the ionisation of tribromo(dimethyl sulfide)boron by electrons, with its polarisability, in the gas", "formula": "C2H6BBr3S", "ligands": {"SMe2": "dimethyl sulfide"}, "about": "Each species is calculated as one molecule in vacuum, in its lowest form found. Molecules are chosen to fill series, and some have never been made.", "series": ["The ions of MBr3(SMe2), in the gas", "The ions of B(SMe2)X3, in the gas", "The ions of BBr3L (L neutral), in the gas"], "method": {"structure": "The lowest form found of the neutral, a singlet, from starts that the learned potential OrbMol-v2 proposed. It was relaxed in ωB97X-D3(BJ), in PySCF.", "cross_section": "The binary-encounter-Bethe (BEB) model of Kim and Rudd (Phys. Rev. A 50, 3954), a formula with no fitted constant, on the binding and kinetic energies of Hartree–Fock orbitals from PySCF 2.15.1. Those are in def2-TZVP. The level with the largest share (94%) of the orbital that ωB97X-D3(BJ)'s ion lacks is moved to ωB97M-V's vertical ionisation energy, as is any that lies above that, and the others keep Hartree–Fock's energies, which are often too deep. The rates depend strongly on those levels, so they're rougher than the peak. It's the total over all the ions that a collision gives, but leaves out excitation followed by autoionisation. Orbitals of like energies are listed together. Atoms beyond Ne have that basis uncontracted, and SBKJC core potentials, after Huo and Kim (Chem. Phys. Lett. 319, 576). Ionisation from those cores is left out.", "on_G₀W₀'s_levels": "The same sum, on ωB97X-D3(BJ)'s orbitals in that basis, with their binding energies from PySCF's G₀W₀ (density-fitted, by analytic continuation), and with no level moved. Each estimates a band of the photoelectron spectrum, without spin–orbit coupling, though beyond about 20 eV a real band often breaks up into satellites. Levels that DFT puts deeper than 40 eV only keep DFT's energies, and are marked so. A level's make-up is Löwdin's, in the free atoms' orbitals.", "dipole_and_polarisability": "ωB97M-V without its VV10 term, in PySCF, with all electrons in x2c-TZVPPall and diffuse functions. The polarisability is the electronic part alone, from the dipole in small static fields."}, "checks_against_measurements": ["On 13 measured peak cross sections of main-group molecules (etchants, CO2 and halides of Si, Ga, Ge and Sn), BEB on Hartree–Fock's levels is off by a mean of 1.54 Å² (20.6%), and it misses the limits that were set beforehand (20% in values, 50% in their differences, and 85% of those with the right sign). Its mean signed error is -9.8%, and its largest is 3.71 Å². Its differences between related molecules are 38% off, and 10 of the 11 that are clearly not zero have the right sign. On those 13, BEB on G₀W₀'s levels is off by 22.7%, and misses the limits too. On 7 more (alcohols, oxides of nitrogen and C2H2), which are too few to judge, the two are off by 12.5% and 20.6%, or 16.1% and 19.5% with a rough value for SiMe4.", "The rates, and the cross sections away from the peak, aren't checked.", "On 240 measured photoelectron bands up to 20 eV, of 50 small closed-shell molecules with no metal (matched in order), G₀W₀ is off by a mean of 0.24 eV (1.6%) and at most 1.0 eV, which passes the limit of 3% that was set beforehand. On 58 measured first bands of closed shells, many with heavy atoms, G₀W₀ is off by a mean of 0.15 eV (1.3%) and at most 0.5 eV, which passes the limit of 3% that was set beforehand. Radicals' aren't checked.", "On 16 measured polarisabilities (of hydrides, halides, three metallocenes and OsO4), ωB97M-V is off by a mean of 0.31 Å³ (3.6%), which passes the limit of 6% that was set beforehand, as do its trends. It had no case like this one, so this counts as unchecked."], "vertical_ionisation_energy_eV": {"ωB97M-V": 9.52, "PBE0-D3(BJ)": 9.12, "r²SCAN-D4": 8.94, "B2GP-PLYP-D3(BJ)": 9.38, "CCSD(T)": 9.56}, "Hartree–Fock_orbitals_[binding_eV,kinetic_eV,electrons]": [[10.2, 19.9, 2, "moved to the ionisation energy"], [10.6, 19.6, 4], [10.8, 20.3, 2], [11.3, 18.4, 4], [12.4, 23.0, 2], [13.6, 20.1, 4], [14.8, 21.7, 2], [15.2, 28.7, 2], [16.9, 26.0, 4], [17.2, 25.6, 2], [17.9, 23.7, 2], [18.9, 22.3, 2], [24.1, 26.1, 2], [27.2, 28.0, 2], [27.5, 13.7, 2], [27.6, 19.9, 2], [28.8, 15.0, 2], [31.4, 19.3, 2], [210.2, 297.0, 2], [307.4, 435.9, 4]], "BEB_cross_section_Å²": {"10 eV": 0.0923, "12 eV": 1.28, "15 eV": 4.33, "20 eV": 9.64, "30 eV": 16.7, "50 eV": 21.9, "70 eV": 22.5, "100 eV": 21.3, "200 eV": 16.2, "500 eV": 9.15, "1000 eV": 5.46}, "its_peak": {"eV": 66, "Å²": 22.5}, "BEB_rate_coefficient_for_Maxwellian_electrons_m³_per_s": {"kT = 2 eV": {"value": 6.9e-16, "with_the_methods'_highest_and_lowest_ionisation_energies": [6.9e-16, 7.9e-16]}, "kT = 3 eV": {"value": 5.6e-15, "with_the_methods'_highest_and_lowest_ionisation_energies": [5.5e-15, 6e-15]}, "kT = 5 eV": {"value": 3.5e-14, "with_the_methods'_highest_and_lowest_ionisation_energies": [3.5e-14, 3.6e-14]}, "kT = 10 eV": {"value": 1.7e-13, "with_the_methods'_highest_and_lowest_ionisation_energies": [1.7e-13, 1.7e-13]}}, "on_G₀W₀'s_levels": {"G₀W₀_levels_[binding_eV,kinetic_eV,electrons,make-up]": [[9.6, 20.1, 2, "100% Br 4p"], [10.0, 19.8, 4, "98% Br 4p"], [10.2, 20.4, 2, "77% Br 4p"], [10.6, 18.5, 4, "98% Br 4p"], [11.7, 23.7, 2, "48% S 3p, 23% Br 4p"], [12.8, 20.8, 4, "60% Br 4p"], [13.9, 22.1, 2, "32% Br 4p"], [14.3, 29.4, 2, "54% C 2p, 25% H 1s"], [15.7, 26.3, 4, "45% C 2p, 26% H 1s"], [16.1, 25.8, 2, "51% C 2p, 22% H 1s"], [16.6, 23.6, 2, "54% C 2p, 26% H 1s"], [17.3, 22.8, 2, "28% C 2p, 24% S 3p"], [21.4, 27.3, 2, "25% H 1s, 23% C 2s"], [23.3, 14.0, 2, "82% Br 4s"], [23.4, 15.8, 2, "72% Br 4s"], [23.9, 33.2, 2, "47% C 2s, 30% H 1s"], [24.4, 15.3, 2, "69% Br 4s"], [26.9, 18.9, 2, "38% S 3s, 24% C 2s"], [189.4, 296.7, 2, "100% B 1s", "DFT's"], [281.3, 435.5, 4, "99% C 1s", "DFT's"]], "BEB_cross_section_Å²": {"10 eV": 0.0862, "12 eV": 1.93, "15 eV": 5.57, "20 eV": 11.6, "30 eV": 19.4, "50 eV": 24.8, "70 eV": 25.2, "100 eV": 23.7, "200 eV": 17.8, "500 eV": 9.99, "1000 eV": 5.95}, "its_peak": {"eV": 63, "Å²": 25.3}, "BEB_rate_coefficient_for_Maxwellian_electrons_m³_per_s": {"kT = 2 eV": 9.4e-16, "kT = 3 eV": 7.2e-15, "kT = 5 eV": 4.3e-14, "kT = 10 eV": 2e-13}, "agreement": "Its first level, at 9.58 eV, is within 1% of ωB97M-V's vertical ionisation energy without its spin–orbit shift. Its peak is 12% above that on Hartree–Fock's levels, and its rate at kT = 3 eV is 29% above theirs."}, "in_ωB97M-V": {"dipole_moment_D": 6.2, "mean_polarisability_Å³": 18.6}, "atoms_in_ωB97X-D3(BJ)_Å": "B 0.000 0.000 0.000; Br 0.533 1.783 -0.684; Br -1.894 -0.440 -0.386; Br 0.505 -0.279 1.896; C 0.701 -1.057 -2.674; S 0.994 -1.397 -0.944; C 2.706 -0.909 -0.782; H 0.953 -0.012 -2.894; H -0.367 -1.232 -2.854; H 1.305 -1.753 -3.272; H 3.322 -1.604 -1.369; H 2.958 -0.987 0.283; H 2.829 0.127 -1.124", "run_times": ["ωB97X-D3(BJ) relaxations of a neutral species, with its vibrations, and its single points in four functionals and with spin–orbit coupling, and its ions at that structure, its Hartree–Fock orbitals and its dipole in small fields, in PySCF (13 atoms): 1,011 s on 8 vCPUs (Intel Xeon).", "ωB97X-D3(BJ) single points of a neutral and its cation, with the neutral's Hartree–Fock orbitals and G0W0 levels, in PySCF (13 atoms): 185 s on 8 vCPUs (Intel Xeon)."]}